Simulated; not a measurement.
{"material": "amorphous Hf₆₁Ti₃₉ oxide", "family": "amorphous high-κ oxides", "design": {"base": "Hf", "second": "Ti", "second_percent": 39, "third": null, "third_percent": 0, "fourth": null, "fourth_percent": 0, "nitrogen": 0}, "nominal_atomic_percent": {"Hf": 20.33, "O": 66.67, "Ti": 13.0}, "method": "One cell of this glass, which learned potentials quenched from the melt and DFT then relaxed. One cell's values scatter about the glass's. Springs kept the hot anions from pairing. So fast a quench leaves more disorder than a real glass has, and the composition may really crystallise or unmix. VASP then calculated the cells in r²SCAN+rVV10 at one k-point, without spin. A cell counts as relaxed if no force is over 0.15 eV/Å. A learned potential proposes how the ions follow a strain or a field, and directions in which it slides are pinned. That can leave one cell's modulus a fifth too high. The moduli are Voigt's averages, an upper bound. Neighbours are counted within 1.32 times the cation's usual distance to its three nearest anions, and their means are over the cations. The mean bond length averages each kind of bond's median. The formation energy is from the elements' crystals and molecules, whose runs had their own cutoff and k-meshes, with no correction. The electrons' responses are plain r²SCAN's. The spectrum is of independent electrons on a finer mesh, with the empty bands raised by HSE06's shift. Tauc's line is fitted where α is 30,000 to 200,000 per cm, and no gap is given where it ends well below the cells' lowest transitions. The index is at 633 nm, from ε∞ in a finite field, with that spectrum's dispersion.", "check_against_measurements": {"summary": "Against measurements on dense films and bulk glasses of oxides and oxynitrides, this method's mean error, and its root-mean-square error in a change, were: density 1% low and 5% (45 cases); Young's modulus 18% low and 21% (29 cases); index 1% high and 3% (34 cases); dielectric constant κ 3% low and 37% (76 cases); Tauc gap 13% low and 23% (31 cases, and 1 with no value). Over amorphous materials of all sorts, they were 1% high and 2% for 50 bond lengths, and 1% high and 13% for 53 coordination numbers. No formation energy or thermal conductivity was compared.", "properties": {"density": {"bar": "met", "least_change_taken_as_resolved": "12%"}, "Young's modulus": {"bar": "missed, with an error in a change of 21% (23% among films), against a bar of 11% and 64% for predicting no change", "least_change_taken_as_resolved": "26%"}, "refractive index": {"bar": "missed, with an error in a change of 4.1% among films, against a bar of 3.5% and 19% for predicting no change", "least_change_taken_as_resolved": "7%"}, "dielectric constant κ": {"bar": "missed, with an error in a change of 37% (45% among films), against a bar of 15% and 90% for predicting no change", "least_change_taken_as_resolved": "57%"}, "Tauc gap": {"bar": "missed, with an error in a change of 23%, against a bar of 9% and 39% for predicting no change", "least_change_taken_as_resolved": "26%"}, "mean bond length": {"bar": "missed, with an error in a change of 2.7% among films, against a bar of 2% and 22% for predicting no change", "least_change_taken_as_resolved": "4%"}, "mean coordination number": {"bar": "missed, with an error in a change of 13% (15% among films), against a bar of 10% and 69% for predicting no change", "least_change_taken_as_resolved": "17%"}}}, "atoms_in_the_cell": {"Hf": 20, "O": 66, "Ti": 13}, "density_g_per_cm3": 7.377, "youngs_modulus_gpa": 131.817, "mean_coordination": 6.03, "mean_bond_length_angstrom": 2.031, "formation_energy_ev_per_atom": -3.544, "static_dielectric_constant": 19.749, "refractive_index": 2.201, "tauc_gap_ev": 4.362, "bulk_modulus_gpa": 98.494, "shear_modulus_gpa": 51.614, "electronic_dielectric_constant": 4.649, "hse06_gap_between_levels_at_gamma_ev": 4.113, "failures": [], "structure_from_the_learned_potential": {"cubic_cell_side_angstrom": 10.587, "positions_angstrom": {"Hf": [[3.128, 8.877, 3.607], [9.431, 8.206, 4.526], [0.653, 0.614, 8.174], [1.639, 4.04, 7.292], [6.272, 10.472, 10.16], [5.976, 3.486, 6.398], [3.164, 1.23, 6.338], [9.194, 5.864, 6.717], [6.284, 4.539, 2.54], [8.164, 1.894, 2.764], [1.59, 7.773, 6.973], [9.568, 8.277, 9.093], [3.622, 3.506, 3.901], [4.706, 6.072, 8.922], [2.607, 1.067, 1.25], [8.561, 2.779, 8.095], [6.533, 8.646, 7.039], [0.049, 3.642, 0.144], [8.264, 8.127, 1.434], [4.314, 6.413, 5.633]], "O": [[4.895, 7.608, 7.628], [5.349, 4.556, 4.595], [9.453, 4.758, 1.374], [8.923, 6.905, 10.527], [9.027, 4.342, 9.453], [2.932, 8.022, 5.502], [1.886, 7.409, 2.786], [0.062, 7.177, 5.79], [10.305, 4.132, 6.967], [4.783, 1.33, 10.45], [8.603, 6.342, 4.78], [4.953, 9.819, 2.964], [9.485, 1.136, 7.174], [4.942, 5.061, 7.143], [7.385, 6.211, 2.023], [0.5, 9.346, 3.952], [2.472, 7.86, 8.877], [10.012, 10.21, 9.581], [8.101, 3.891, 3.474], [9.847, 7.324, 2.613], [7.529, 0.562, 1.303], [3.085, 10.19, 7.569], [5.625, 9.714, 5.496], [2.888, 0.118, 4.531], [4.608, 2.243, 7.529], [1.315, 5.413, 0.993], [3.298, 6.191, 10.442], [7.78, 4.479, 6.712], [2.919, 5.456, 4.379], [1.119, 0.805, 6.07], [0.152, 6.705, 8.352], [9.641, 2.102, 1.278], [2.006, 2.785, 0.373], [4.603, 7.437, 3.666], [8.246, 7.506, 7.686], [6.271, 10.163, 8.225], [2.074, 0.121, 9.972], [2.023, 2.176, 7.935], [0.35, 9.21, 7.629], [6.417, 6.097, 9.778], [3.869, 1.784, 2.631], [7.336, 1.965, 6.432], [7.788, 9.097, 10.299], [9.74, 9.627, 1.519], [7.18, 0.669, 4.094], [1.315, 4.619, 9.284], [4.133, 4.089, 9.719], [2.278, 9.667, 1.838], [6.599, 3.379, 8.544], [7.683, 8.628, 3.327], [7.775, 1.354, 9.504], [8.39, 9.436, 5.835], [9.584, 1.253, 4.286], [2.546, 5.874, 7.072], [0.646, 7.929, 0.105], [2.526, 3.138, 5.567], [10.241, 2.111, 9.378], [6.916, 3.9, 0.776], [1.228, 1.314, 2.679], [0.116, 4.994, 3.911], [6.172, 2.46, 2.805], [4.372, 4.609, 1.976], [4.79, 2.017, 5.09], [6.233, 7.245, 5.469], [2.152, 3.883, 2.575], [4.67, 9.233, 10.296]], "Ti": [[9.142, 5.389, 3.1], [0.87, 0.55, 4.251], [7.869, 5.263, 0.012], [5.347, 0.963, 3.654], [6.017, 8.573, 4.131], [1.499, 6.45, 9.87], [9.065, 0.743, 0.105], [3.239, 9.509, 9.248], [8.427, 0.704, 5.675], [5.103, 2.659, 9.234], [2.994, 4.423, 0.724], [0.694, 8.637, 1.798], [1.597, 5.57, 3.099]]}}, "structure_relaxed_by_dft": {"cubic_cell_side_angstrom": 10.571, "positions_angstrom": {"Hf": [[3.128, 8.864, 3.6], [9.422, 8.2, 4.525], [0.664, 0.61, 8.154], [1.646, 4.025, 7.277], [6.263, 10.455, 10.161], [5.964, 3.489, 6.386], [3.169, 1.221, 6.322], [9.184, 5.865, 6.721], [6.277, 4.537, 2.559], [8.133, 1.891, 2.76], [1.593, 7.779, 6.958], [9.551, 8.274, 9.083], [3.619, 3.494, 3.886], [4.699, 6.059, 8.912], [2.641, 1.056, 1.215], [8.558, 2.789, 8.067], [6.515, 8.645, 7.028], [0.048, 3.626, 0.151], [8.251, 8.108, 1.439], [4.303, 6.4, 5.618]], "O": [[4.88, 7.611, 7.633], [5.345, 4.562, 4.592], [9.455, 4.761, 1.382], [8.903, 6.895, 10.515], [9.016, 4.328, 9.45], [2.929, 8.007, 5.479], [1.884, 7.402, 2.773], [0.066, 7.172, 5.787], [10.29, 4.115, 6.981], [4.756, 1.321, 10.45], [8.591, 6.336, 4.781], [4.955, 9.794, 2.938], [9.472, 1.129, 7.158], [4.927, 5.055, 7.133], [7.38, 6.201, 2.036], [0.503, 9.344, 3.948], [2.457, 7.841, 8.868], [10.007, 10.206, 9.569], [8.104, 3.878, 3.476], [9.832, 7.323, 2.613], [7.496, 0.561, 1.3], [3.024, 10.14, 7.522], [5.582, 9.709, 5.482], [2.916, 0.127, 4.518], [4.602, 2.235, 7.517], [1.308, 5.402, 0.981], [3.288, 6.175, 10.422], [7.769, 4.48, 6.716], [2.923, 5.442, 4.363], [1.119, 0.819, 6.05], [0.142, 6.693, 8.339], [9.611, 2.101, 1.279], [2.005, 2.771, 0.372], [4.598, 7.419, 3.653], [8.225, 7.508, 7.677], [6.23, 10.164, 8.22], [2.09, 0.096, 9.937], [2.032, 2.167, 7.926], [0.326, 9.194, 7.614], [6.404, 6.075, 9.786], [3.871, 1.774, 2.621], [7.328, 1.974, 6.416], [7.798, 9.102, 10.275], [9.717, 9.612, 1.517], [7.158, 0.654, 4.084], [1.314, 4.602, 9.267], [4.129, 4.077, 9.695], [2.272, 9.655, 1.831], [6.591, 3.382, 8.53], [7.683, 8.611, 3.331], [7.752, 1.354, 9.48], [8.354, 9.419, 5.826], [9.562, 1.249, 4.268], [2.542, 5.873, 7.058], [0.636, 7.918, 0.096], [2.523, 3.13, 5.553], [10.23, 2.102, 9.361], [6.939, 3.872, 0.811], [1.256, 1.318, 2.661], [0.127, 5.0, 3.921], [6.151, 2.473, 2.846], [4.37, 4.594, 1.965], [4.784, 2.035, 5.088], [6.222, 7.249, 5.47], [2.141, 3.879, 2.562], [4.676, 9.195, 10.295]], "Ti": [[9.132, 5.379, 3.112], [0.861, 0.573, 4.227], [7.866, 5.248, 0.029], [5.321, 0.944, 3.667], [6.011, 8.564, 4.122], [1.479, 6.435, 9.845], [9.046, 0.744, 0.092], [3.259, 9.472, 9.215], [8.41, 0.708, 5.668], [5.103, 2.648, 9.217], [2.991, 4.414, 0.719], [0.691, 8.631, 1.788], [1.601, 5.566, 3.091]]}}, "run_times": ["melt and quench on the learned potential PET-MAD-S 1.6, 4 runs (99 to 102 atoms): 3,367 to 4,550 s each on 4 vCPUs (Intel Xeon).", "r²SCAN+rVV10 relaxation in VASP, 6 runs (99 to 102 atoms): 346 to 3,663 s each on 16 vCPUs (AMD EPYC, Intel Xeon).", "r²SCAN response to a field in VASP, 4 runs (99 to 102 atoms): 944 to 1,798 s each on 16 vCPUs (AMD EPYC, Intel Xeon).", "r²SCAN+rVV10 force constants in VASP, 4 runs (99 to 102 atoms): 706 to 1,982 s each on 16 vCPUs (AMD EPYC, Intel Xeon).", "r²SCAN+rVV10 elastic constants in VASP, 5 runs (99 to 102 atoms): 1,072 to 2,929 s each on 16 vCPUs (AMD EPYC, Intel Xeon).", "HSE06 levels in VASP, 4 runs (99 to 102 atoms): 196 to 317 s each on 16 vCPUs (AMD EPYC, Intel Xeon).", "r²SCAN optical spectrum in VASP, 4 runs (99 to 102 atoms): 543 to 970 s each on 16 vCPUs (AMD EPYC, Intel Xeon).", "melt and quench on the learned potential PET-MAD-S 1.6 (with VASP's single points, to correct its pressure), 2 runs (99 atoms): 9,377 to 10,310 s each on 4 vCPUs (AMD EPYC).", "r²SCAN+rVV10 elastic constants in VASP, with no result: 1,361 s on 16 vCPUs (AMD EPYC)."]}